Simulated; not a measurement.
{"formula": "CuNiS2", "space_group": "Pmn2_1", "property": "optical response and colour of a metal", "method": {"name": "r²SCAN", "program": "dft", "known_error": "In our tests on 21 metals, its reflectance near 633 nm missed the measured one by 4 percentage points in the median, but by 19 to 28 in copper, TiN and AuAl₂, and in an earlier test by 38 in VN."}, "notes": ["The spectrum is that of independent particles, without local fields or spin–orbit coupling. The free electrons' damping isn't calculated, but taken as 0.1 eV. The transitions between bands are smeared by 0.1 eV, and their lifetimes, which would smooth peaks and dips, are left out.", "A reflectance is a flat surface's at normal incidence, and the colour is that of its mirror reflection in daylight. They and ε are means over polarisations. The film is free-standing and has that mean ε, and the sunlight is AM1.5G. The sphere is far smaller than the wavelength, and a value for a range is a mean over photon energy.", "r²SCAN puts the filled d bands of Cu too high, so any transitions from them begin too low, in a true metal by some tenths of an eV.", "The lowest plasmon is taken as the first energy at which ε₁ rises through zero with an ε₂ under 2, or under 5 if that zero is sharp. The strongest peak of energy loss can lie far higher."], "structure": {"cell": {"a": 3.312, "b": 6.245, "c": 5.867}, "sites": [["Cu", "2a", 0, 0.1004, 0], ["Ni", "2a", 0, 0.6712, 0.0454], ["S", "2a", 0, 0.1381, 0.3777], ["S", "2a", 0, 0.3993, 0.789]], "relaxed_in": "r²SCAN", "starting_structure": "a calculated one from the Alexandria database"}, "values": {"unscreened_plasma_energy_of_free_electrons_eV": 2.46, "least_unscreened_plasma_energy_over_polarisations_eV": 1.64, "polarisation_of_plasmon_and_onset": "along a", "lowest_plasmon_eV": 3.19, "interband_onset_eV": null, "width_of_clear_window_above_plasmon_eV": 0.0, "reflectance_percent": {"450 nm": 47, "550 nm": 55, "633 nm": 61, "650 nm": 60}, "permittivity_at_633_nm": {"ε1": -7.2, "ε2": 18}, "interband_ε2": {"0.5 eV": 28, "0.75 eV": 29, "1 eV": 28, "1.25 eV": 31, "1.5 eV": 28, "2 eV": 16, "3 eV": 4.5, "5 eV": 6.2}, "plasmonic_quality_−ε1/ε2_at_633_nm": 0.41, "colour_CIELAB": {"L*": 80, "a*": 1, "b*": 10, "C*": 10}, "sunlight_absorbed_by_an_opaque_piece_percent": 45, "daylight_through_a_10_nm_film_percent": 36, "width_of_hyperbolic_range_eV": 0.08, "absorption_of_a_small_sphere_in_water_um2_per_um3": {"400 to 700 nm": 32, "700 to 1350 nm": 4.9}, "mean_interband_ε2_from_800_to_2500_nm": 29}, "ground_state": {"method": "r²SCAN", "program": "dft", "energy_above_hull_meV_per_atom": 15, "magnetic_order": "none"}, "notes_on_the_results": {"notes": ["The free electrons' plasma energy is 2.46 eV (3.4 along a, 1.6 along b and 1.9 along c). The plasmon is given for light polarised along a, where the crystal conducts best. That polarisation's ε₁ first rises through zero at 0.56 eV, but with an ε₂ of 28 that is too damped to count as a plasmon. The lowest zero that is sharp, or has little loss, is the plasmon at 3.19 eV. By axis, the lowest plasmons are: 3.19 eV (a zero at 0.56 eV is too damped) along a, none under 8 eV (a zero at 0.26 eV is too damped) along b and none under 8 eV (a zero at 0.24 eV is too damped) along c.", "Up to 8 eV, the mean ε₂ of the transitions between bands has local peaks of 31 at 1.2 eV and 7.4 at 5.4 eV. For light polarised along a, the ε₂ of the transitions between bands is already over 1 at 0.3 eV, the lowest energy that is looked at, so no onset is given. It is over 1 at the plasmon, so no clear window, in which it would stay under 1, opens there.", "At 633 nm, depending on the polarisation, it reflects 62% along a, 61% along b and 60% along c, a contrast of 2 points.", "Between 0.5 and 5 eV, a small sphere of it in water absorbs with its most prominent peak at 2.98 eV, where its cross-section for each volume is 58 μm² per μm³ and ε is −2.3 + 3.4i for the polarisation that absorbs most. The sphere's plasmon needs ε₁ near −3.5 and a small ε₂.", "From 0.33 eV to 0.41 eV the crystal is hyperbolic: ε₁ is negative for one polarisation and positive for another, and in both larger in size than ε₂. The loss matters least at 0.36 eV, where ε is −46 + 29i along a, 20 + 23i along b and 35 + 31i along c. Its lower end is set by the positive ε₁, and just beyond it ε is 27 + 28i along c. Its upper end is set by the negative ε₁, and just beyond it ε is −23 + 24i along a."]}, "run_times": {"this_property": ["r²SCAN single point with independent-particle optics (8 atoms, 500 k-points, 98 bands, k·p interpolation between the k-points): 84 s on 4 vCPUs (AMD EPYC)."]}}